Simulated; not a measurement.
{"formula": "ZnSb", "space_group": "Pbca", "property": "relaxed structure and ground state", "method": {"name": "B3LYP", "program": "dft", "in_general": "The crystal is relaxed with density functional theory in a plane-wave PAW code, using B3LYP, a hybrid functional that was fitted to molecules, with a fifth of exact exchange, with spin. DFT starts from a learned potential's guess (PET-MAD or PET-OMat) where that lies near the starting structure, and from the starting structure too where the guess goes far. A few collinear magnetic orders are tried wherever a moment survives, and the relaxation keeps the starting symmetry unless such an order lowers it. All this is at 0 K, for perfectly ordered crystals, without zero-point energy, spin–orbit coupling, a Hubbard U or long-range dispersion forces. Here r²SCAN relaxes each crystal first and searches its magnetic orders. B3LYP then relaxes it again on a coarser k-mesh, and its energy is corrected to the usual mesh by the change that r²SCAN shows between the two. In HSE06, where we tested it, that leaves an error of about 2 meV per atom in an insulator, and up to 20 in a metal. Where both functionals give a crystal no moments and a gap of over 0.15 eV, and r²SCAN shows that the coarser mesh displaces its structure, that is corrected in the same way."}, "structure": {"cell": {"a": 6.406, "b": 7.892, "c": 8.327}, "sites": [["Zn", "8c", 0.042, 0.1089, 0.1282], ["Sb", "8c", 0.1387, 0.5807, 0.8926]], "relaxed_in": "B3LYP", "starting_structure": "a measured one from the Crystallography Open Database", "before_relaxation": {"space_group": "Pbca", "cell": {"a": 6.218, "b": 7.741, "c": 8.115}, "sites": [["Zn", "8c", 0.0461, 0.1115, 0.1327], ["Sb", "8c", 0.142, 0.5841, 0.8917]]}}, "values": {"volume_Å3_per_atom": 26.31, "density_g_per_cm3": 5.91, "band_gap_eV": 0.82, "least_direct_gap_eV": 1.01, "magnetic_order": "none"}, "measured": ["Measured at an unlisted temperature: a = 6.218 Å, b = 7.741 Å and c = 8.115 Å (Wyckoff, Crystal Structures, volume 1, 1963; COD 9008882). The relaxed volume is 7.8% larger. In the measured cell, the relaxed fractional coordinates put every atom within 0.05 Å of its measured place."], "notes_on_the_results": {"notes": ["Relaxed ZnSb: space group Pbca, 16 atoms in the primitive cell, 26.31 Å³ per atom, 5.91 g/cm³", "Neighbours: Zn has 4 Sb at 2.72 to 2.99 Å and 1 Zn at 2.79 Å. Sb has 4 Zn at 2.72 to 2.99 Å and 1 Sb at 2.82 Å.", "Elemental Sb couldn't be calculated in B3LYP, so there is no formation energy.", "Magnetism: no moments.", "r²SCAN had relaxed the crystal to 24.45 Å³ per atom.", "Band gap (B3LYP): 0.82 eV, indirect, from a point near k = (0.43, 0, 0) to a point near k = (0, 0, 0.38). The least direct gap is 1.01 eV, at a point near k = (0.45, 0, 0). On this structure r²SCAN's gap is 0.32 eV, and its least direct gap is 0.58 eV. Here k is in the reciprocal axes of the conventional cell."]}, "run_times": {"this_calculation": ["r²SCAN single point, 5 runs (16 atoms): from 10 s (36 k-points) to 47 s (128 k-points) on 4 vCPUs, summing to 2.2 min.", "r²SCAN relaxation (16 atoms, 48 k-points, 6 steps): 34 s on 16 vCPUs (AMD EPYC).", "B3LYP relaxation (16 atoms, 36 k-points, 9 steps): 10 min on 16 vCPUs (AMD EPYC).", "r²SCAN single point with band energies (16 atoms, 54 k-points, bands at 87 k-points): 15 s on 16 vCPUs (AMD EPYC).", "r²SCAN single point with band energies, 3 runs (16 atoms, 54 k-points): from 12 s (bands at 7 k-points) to 19 s (bands at 20 k-points) on 4 vCPUs (AMD EPYC), summing to 47 s.", "B3LYP single point (16 atoms, 54 k-points): 2.2 min on 32 vCPUs (AMD EPYC).", "B3LYP single point with band energies (16 atoms, 54 k-points, bands at 8 k-points): 3.1 min on 32 vCPUs (Intel Xeon).", "Together these used 6.0 vCPU-hours."]}}